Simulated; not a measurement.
{"molecule": "Ir(allyl)", "what": "The cross section and rate for the ionisation of (allyl)iridium by electrons, with its polarisability, in the gas", "formula": "C3H5Ir", "ligands": {"allyl": "allyl"}, "about": "Each species is calculated as one molecule in vacuum, in its lowest form found. Molecules are chosen to fill series, and some have never been made.", "series": ["The ions of M(allyl), in the gas", "The ions of IrX, in the gas", "The ions of Ir(allyl)ₙ, in the gas", "The ions of Ir(allyl)(CO)ₙ, in the gas"], "method": {"structure": "The lowest form found of the neutral, a singlet, from starts that the learned potential OrbMol-v2 proposed. It was relaxed in ωB97X-D3(BJ), in PySCF.", "cross_section": "The binary-encounter-Bethe (BEB) model of Kim and Rudd (Phys. Rev. A 50, 3954), a formula with no fitted constant, on the binding and kinetic energies of Hartree–Fock orbitals from PySCF 2.15.1. Those are in def2-TZVP. The level with the largest share (97%) of the orbital that ωB97X-D3(BJ)'s ion lacks is moved to ωB97M-V's vertical ionisation energy, as is any that lies above that, and the others keep Hartree–Fock's energies, which are often too deep. The rates depend strongly on those levels, so they're rougher than the peak. It's the total over all the ions that a collision gives, but leaves out excitation followed by autoionisation. Orbitals of like energies are listed together. Atoms beyond Ne have that basis uncontracted, and SBKJC core potentials, after Huo and Kim (Chem. Phys. Lett. 319, 576). Ionisation from those cores is left out.", "on_G₀W₀'s_levels": "The same sum, on ωB97X-D3(BJ)'s orbitals in that basis, with their binding energies from PySCF's G₀W₀ (density-fitted, by analytic continuation), and with no level moved. Each estimates a band of the photoelectron spectrum, without spin–orbit coupling, though beyond about 20 eV a real band often breaks up into satellites. Levels that DFT puts deeper than 40 eV only keep DFT's energies, and are marked so. A level's make-up is Löwdin's, in the free atoms' orbitals.", "dipole_and_polarisability": "ωB97M-V without its VV10 term, in PySCF, with all electrons in x2c-TZVPPall and diffuse functions. The polarisability is the electronic part alone, from the dipole in small static fields."}, "checks_against_measurements": ["On 1 measured peak cross section of a transition metal's compound, BEB on Hartree–Fock's levels is off by 0.30 Å² (2.0%), but that is too few to judge. BEB on G₀W₀'s levels is off by 9.7%.", "The rates, and the cross sections away from the peak, aren't checked.", "On 23 measured first photoelectron bands of transition metals' compounds (mostly closed shells), G₀W₀ is off by a mean of 0.25 eV (2.6%) and at most 0.7 eV, which passes the limit of 5% that was set beforehand. Their deeper levels aren't checked.", "On 16 measured polarisabilities (of hydrides, halides, three metallocenes and OsO4), ωB97M-V is off by a mean of 0.31 Å³ (3.6%), which passes the limit of 6% that was set beforehand, as do its trends. It had no case like this one, so this counts as unchecked."], "vertical_ionisation_energy_eV": {"ωB97M-V": 6.92, "PBE0-D3(BJ)": 6.96, "r²SCAN-D4": 7.02, "B2GP-PLYP-D3(BJ)": 7.15, "CCSD(T)": 7.17}, "Hartree–Fock_orbitals_[binding_eV,kinetic_eV,electrons]": [[7.9, 48.4, 2, "moved to the ionisation energy"], [8.7, 56.2, 2], [9.1, 50.8, 2], [9.4, 54.2, 2], [10.3, 39.4, 2], [11.5, 31.1, 2], [13.8, 32.6, 2], [15.1, 29.2, 2], [15.7, 30.9, 2], [17.7, 28.4, 2], [20.6, 33.1, 2], [24.6, 37.7, 2], [29.0, 39.7, 2], [64.3, 59.6, 6], [111.5, 45.4, 2], [305.4, 435.9, 6]], "BEB_cross_section_Å²": {"8 eV": 0.255, "10 eV": 1.05, "12 eV": 2.42, "15 eV": 4.54, "20 eV": 7.85, "30 eV": 12.2, "50 eV": 15.4, "70 eV": 15.8, "100 eV": 15.2, "200 eV": 11.9, "500 eV": 6.97, "1000 eV": 4.21}, "its_peak": {"eV": 68, "Å²": 15.8}, "BEB_rate_coefficient_for_Maxwellian_electrons_m³_per_s": {"kT = 2 eV": {"value": 1.3e-15, "with_the_methods'_highest_and_lowest_ionisation_energies": [1.2e-15, 1.3e-15]}, "kT = 3 eV": {"value": 7.1e-15, "with_the_methods'_highest_and_lowest_ionisation_energies": [6.7e-15, 7.1e-15]}, "kT = 5 eV": {"value": 3.3e-14, "with_the_methods'_highest_and_lowest_ionisation_energies": [3.2e-14, 3.3e-14]}, "kT = 10 eV": {"value": 1.3e-13, "with_the_methods'_highest_and_lowest_ionisation_energies": [1.3e-13, 1.3e-13]}}, "on_G₀W₀'s_levels": {"G₀W₀_levels_[binding_eV,kinetic_eV,electrons,make-up]": [[6.9, 48.0, 2, "80% Ir 5d"], [7.1, 55.6, 2, "96% Ir 5d"], [7.7, 54.9, 2, "91% Ir 5d"], [8.6, 48.4, 2, "72% Ir 5d, 21% C 2p"], [10.2, 41.6, 2, "59% C 2p, 38% Ir 5d"], [11.1, 31.0, 2, "75% C 2p"], [13.0, 33.5, 2, "62% C 2p, 30% H 1s"], [14.1, 29.7, 2, "60% C 2p, 27% H 1s"], [14.6, 31.4, 2, "67% C 2p, 24% H 1s"], [16.3, 28.6, 2, "60% C 2p, 26% H 1s"], [18.6, 34.0, 2, "33% C 2p, 32% H 1s"], [21.6, 38.9, 2, "48% C 2s, 24% H 1s"], [25.0, 40.5, 2, "63% C 2s"], [57.2, 60.4, 4, "100% Ir 5p", "DFT's"], [58.2, 59.8, 2, "98% Ir 5p", "DFT's"], [100.6, 46.6, 2, "97% Ir 5s", "DFT's"], [279.7, 435.5, 6, "99% C 1s", "DFT's"]], "BEB_cross_section_Å²": {"8 eV": 0.502, "10 eV": 1.95, "12 eV": 3.62, "15 eV": 6.11, "20 eV": 9.87, "30 eV": 14.6, "50 eV": 17.9, "70 eV": 18.2, "100 eV": 17.3, "200 eV": 13.4, "500 eV": 7.78, "1000 eV": 4.69}, "its_peak": {"eV": 65, "Å²": 18.2}, "BEB_rate_coefficient_for_Maxwellian_electrons_m³_per_s": {"kT = 2 eV": 2.1e-15, "kT = 3 eV": 1e-14, "kT = 5 eV": 4.4e-14, "kT = 10 eV": 1.7e-13}, "agreement": "Its first level, at 6.86 eV, is 4% below ωB97M-V's vertical ionisation energy without its spin–orbit shift. Its peak is 15% above that on Hartree–Fock's levels, and its rate at kT = 3 eV is 45% above theirs."}, "in_ωB97M-V": {"dipole_moment_D": 1.14, "mean_polarisability_Å³": 11.1}, "atoms_in_ωB97X-D3(BJ)_Å": "Ir 0.000 0.000 0.000; C -0.928 1.297 -1.259; C 0.477 1.605 -1.113; C 1.336 0.493 -1.449; H -1.291 0.815 -2.166; H -1.636 1.998 -0.820; H 0.838 2.512 -0.640; H 2.383 0.571 -1.158; H 1.177 -0.062 -2.373", "run_times": ["ωB97X-D3(BJ) relaxations of a neutral species, with its vibrations, and its single points in four functionals and with spin–orbit coupling, and its ions at that structure, its Hartree–Fock orbitals and its dipole in small fields, in PySCF (9 atoms): 764 s on 4 vCPUs (AMD EPYC).", "ωB97X-D3(BJ) single points of a neutral and its cation, with the neutral's Hartree–Fock orbitals and G0W0 levels, in PySCF (9 atoms): 23 s on 4 vCPUs (AMD EPYC)."]}